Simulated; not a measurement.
{"formula": "Ba2Mg(BO3)2", "space_group": "R-3m", "property": "Seebeck coefficient against doping and temperature", "of": {"carriers": "holes"}, "method": {"name": "Boltzmann equation at a constant relaxation time, on HSE06's bands with spin–orbit coupling, as our own script fitted them to its levels and r²SCAN's", "program": "The DFT code and BoltzTraP2 26.3.1"}, "notes": ["BoltzTraP2 interpolated the bands from 112 k-points that symmetry leaves distinct, and misses further points near the edges by about 2 meV.", "Each mass is that of one parabolic band with as many holes and the same conductivity or Seebeck coefficient.", "The values without an axis are for grains of all orientations side by side.", "While one sign of carrier conducts, the coefficient depends on how the relaxation time changes with energy, and not on its length. The second set of values has scattering in proportion to the density of states, which in doped crystals missed measurements by more, nearly always falling short, and sometimes had the wrong sign.", "Doping only moves the Fermi level in the static crystal's bands, which is crude at 10²¹ per cm³. Phonon drag and polarons are left out, and whether the crystal can be so doped or so heated isn't calculated.", "The remaining notes are on the crystal's structure and ground state.", "The gap in r²SCAN is typically 20 to 30% too narrow, by our tests."], "caution": "Some of these results are doubtful; see the notes after them.", "values": {"net_doping_per_cm3": [1e+18, 1e+19, 1e+20, 1e+21], "seebeck_coefficient_microvolt_per_K": {"300 K": [569, 372, 186, 56], "600 K": [667, 469, 275, 113], "900 K": [733, 535, 340, 165]}, "seebeck_coefficient_with_scattering_by_density_of_states_microvolt_per_K": {"300 K": [506, 310, 130, 19], "600 K": [599, 401, 208, 48], "900 K": [656, 458, 262, 84]}, "seebeck_coefficient_by_axis_microvolt_per_K": {"a": {"300 K": [570, 373, 187, 59], "600 K": [669, 471, 278, 114], "900 K": [733, 535, 340, 163]}, "c": {"300 K": [556, 358, 169, -6], "600 K": [634, 436, 240, 92], "900 K": [732, 534, 341, 205]}}, "conductivity_over_relaxation_time_1e18_per_ohm_m_s": {"300 K": [0.018, 0.18, 1.7, 13], "600 K": [0.015, 0.15, 1.4, 11], "900 K": [0.012, 0.12, 1.1, 9.5]}, "conductivity_over_relaxation_time_by_axis_1e18_per_ohm_m_s": {"a": {"300 K": [0.025, 0.25, 2.4, 18], "600 K": [0.021, 0.21, 2.0, 16], "900 K": [0.016, 0.16, 1.6, 13]}, "c": {"300 K": [0.0043, 0.042, 0.39, 1.6], "600 K": [0.0028, 0.028, 0.26, 1.4], "900 K": [0.002, 0.02, 0.19, 1.5]}}, "fermi_level_below_the_valence_band_top_eV": {"300 K": [-0.11, -0.05, 0.03, 0.16], "600 K": [-0.28, -0.16, -0.03, 0.14], "900 K": [-0.48, -0.3, -0.11, 0.1]}, "conductivity_mass_in_electron_masses": {"300 K": [1.5, 1.5, 1.6, 2.2], "600 K": [1.9, 1.9, 2.0, 2.5], "900 K": [2.4, 2.4, 2.5, 3.0]}, "seebeck_mass_in_electron_masses": {"300 K": [1.8, 1.8, 1.8, 1.9], "600 K": [1.9, 1.9, 1.9, 2.1], "900 K": [2.1, 2.1, 2.2, 2.3]}, "highest_power_factor_over_relaxation_time_1e10_W_per_m_K2_s": {"300 K": 6.4, "600 K": 15, "900 K": 26}, "doping_at_that_power_factor_per_cm3": {"300 K": 2e+20, "600 K": 5e+20, "900 K": 1e+21}, "seebeck_coefficient_at_that_power_factor_microvolt_per_K": {"300 K": 138, "600 K": 154, "900 K": 165}, "gap_of_these_bands_eV": 6.61}, "structure": {"cell": {"a": 5.352, "c": 16.563}, "sites": [["Ba", "6c", 0, 0, 0.2238], ["Mg", "3a", 0, 0, 0], ["B", "6c", 0, 0, 0.4101], ["O", "18h", 0.1495, 0.8505, 0.5908]], "relaxed_in": "r²SCAN", "starting_structure": "a measured one from the Crystallography Open Database"}, "ground_state": {"method": "r²SCAN", "program": "dft", "energy_above_hull_meV_per_atom": 0, "magnetic_order": "none"}, "notes_on_the_results": {"notes": ["The bands are r²SCAN's, corrected by a fit to HSE06's own levels at 59 k-points. Near the edges the fit misses a point that is left out of it by about 14 meV, on average.", "The bands have a gap of 6.61 eV, against a gap of 5.60 eV in r²SCAN with spin–orbit coupling.", "Within 0.3 eV of their top, the valence bands have maxima at Γ (one valley) and at the zone-boundary point k = (0, 0, 1.5) (one valley, 0.29 eV lower). Here k is in the reciprocal axes of the conventional cell. Near the conduction band's bottom the fit misses one of HSE06's own levels by 35 meV. Valleys with a barrier of under 15 meV between them count as one.", "The highest power factor is sought among the dopings of 10¹⁷ to 10²¹ per cm³ that give the coefficient the carriers' own sign, and leave the Fermi level within 0.5 eV of the gap. At 900 K it is still rising at one of those limits."], "on_the_method": {"known_error": "In our only tests with gaps over 1 eV in r²SCAN, on three oxides and TiCoSb, whose gaps reach 2.2 eV, it fell short of all 14 measured coefficients, typically by a third."}}, "run_times": {"this_property": ["r²SCAN+SOC single point with band energies, 4 runs (11 atoms, 108 k-points): from 7 s (bands at 10 k-points) to 17 s (bands at 76 k-points) on 16 vCPUs (AMD EPYC), summing to 45 s.", "Gaussian-process model of a hybrid's correction to the bands, 4 runs: 1 to 2 s each on 4 vCPUs (AMD EPYC), summing to 6 s.", "HSE06+SOC single point with band energies, 3 runs (11 atoms, 50 k-points, light settings): from 52 s (bands at 15 k-points) to 90 s (bands at 19 k-points) on 16 vCPUs (AMD EPYC), summing to 3.5 min.", "BoltzTraP2, band interpolation and Boltzmann transport (11 atoms, 12 bands, 112 irreducible k-points): 8 s on 4 vCPUs (AMD EPYC).", "BoltzTraP2, band interpolation and search for valleys (11 atoms, 12 bands, 112 irreducible k-points): 3 s on 4 vCPUs (AMD EPYC).", "Together these used 69 vCPU-minutes."]}}